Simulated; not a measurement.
{"formula": "Tl2TeAt4", "space_group": "I4/mmm", "property": "spin–orbit splittings at the band edges", "method": {"name": "r²SCAN with spin–orbit coupling", "program": "dft", "known_error": "In our tests on 11 semiconductors with no atom heavier than tellurium, r²SCAN's split-off energies were typically 5% under the measured ones (in Carrier and Wei, arXiv:cond-mat/0403409), while its gaps are usually too narrow, and its spin splittings have had only one test against measurement (Sakano et al., arXiv:1205.3005)."}, "notes": ["The bands, and so the gap, were made self-consistent with spin–orbit coupling, with no atom moved.", "The crystal has an inversion, which with time reversal keeps every level twofold, so no band's spins are split.", "Coordinates of k are in the reciprocal axes of the conventional cell.", "The remaining notes are on the crystal's structure and ground state.", "Nearly all the compounds of At from which the hull is built are copies of like elements' compounds, so a missing competing phase is likelier than usual.", "Spin–orbit coupling, left out unless a result names it, is strong in At. In our r²SCAN tests it raised four astatides' formation energies by 0.2 eV per At atom, lowered KAtF₄'s by as much, and narrowed the astatides' gaps by up to 0.9 eV.", "Without spin–orbit coupling, a narrow gap in r²SCAN+rVV10 of a compound of Sb, Te, Hg or Tl can be too wide as well as too narrow.", "With spin–orbit coupling a gap in r²SCAN+rVV10 is usually too narrow, so it needn't be nearer the real one than the gap without."], "values": {"r²SCAN_gap_without_the_coupling_eV": 0.95, "r²SCAN_gap_with_the_coupling_eV": 0.73, "valence_top_at": "zone-boundary point k = (0, 0, 1)", "conduction_bottom_at": "zone-boundary point k = (0, 0, 1)", "valence_spin_splitting_meV": 0, "valence_spin_splitting_coefficient_α_eV_Å": 0, "conduction_spin_splitting_meV": 0, "conduction_spin_splitting_coefficient_α_eV_Å": 0}, "structure": {"cell": {"a": 8.343, "c": 8.717}, "sites": [["Tl", "4d", 0, 0.5, 0.25], ["Te", "2a", 0, 0, 0], ["At", "8h", 0.2602, 0.2602, 0]], "relaxed_in": "r²SCAN+rVV10", "starting_structure": "a guess, made by putting other elements into another crystal's structure, with its cell estimated from like compounds, by learned potentials and a fit to DFT's volumes"}, "ground_state": {"method": "r²SCAN+rVV10", "program": "dft", "energy_above_hull_meV_per_atom": 49, "magnetic_order": "none"}, "notes_on_the_results": {"notes": ["Without the coupling, neither edge is a threefold level that lies clear of the other bands, so no split-off energy is given."]}, "run_times": {"this_property": ["r²SCAN single point, 2 runs (7 atoms): 6 s (3×3×3 k-mesh) and 14 s (5×5×5 k-mesh) on 4 vCPUs (Intel Xeon).", "r²SCAN single point with band energies, 3 runs (7 atoms, 3×3×3 k-mesh): from 11 s (bands at 15 k-points) to 28 s (bands at 39 k-points) on 4 vCPUs (Intel Xeon), summing to 56 s.", "r²SCAN+SOC single point with band energies (7 atoms, 3×3×3 k-mesh, with a search for the band edges over many further k-points): 2.1 min on 16 vCPUs (Intel Xeon).", "Together these used 39 vCPU-minutes."]}}